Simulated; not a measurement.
{"series": "Pb on As's site in different crystals", "what_changes": "the host, in order of its band gap", "about": "These values are gathered from the members' own records, and the series may have further members that aren't given here. A pair of members is compared in the methods that have both. The methods disagree on it if two put it in opposite orders, each by more than any stated margin, and it's otherwise too close to tell if one is within that margin. Signs are counted likewise. A percentage is null where the mean size is within the margin. Agreement between methods doesn't show that they're right.", "quantities": [{"quantity": "the donor level, at which it stops being positive, in eV below the conduction-band bottom", "methods_and_checks": ["Each member is one guest atom in a supercell at one k-point, corrected for the cell's size, and usually by a larger cell in r²SCAN, which in narrow gaps has four. With VASP its structures were searched for in PBEsol and relaxed in r²SCAN, with rVV10 where that is named. The hybrids HSE06 and DD-RSH-CAM, in our DFT code, start mainly from those and from each other's, and r²SCAN's levels are set against HSE06's band edges, so the three aren't independent. Spin–orbit coupling is left out. Where an element has several sites, members may be on different ones. A value that isn't settled is left out, and the members' own records have further doubts. On 104 measured levels r²SCAN was 14% of the gap off on average, which passed our mark. It missed on 3d metals on a site and in Ge. On 105 measured levels HSE06 was 13% of the gap off on average, which passed our mark. It missed on 3d metals on a site, on interstitials and in Ge. On 98 measured levels DD-RSH-CAM was 16% of the gap off on average, which passed our mark. It missed on 3d metals on a site, on interstitials, in Ge, on single acceptors, on interstitial hydrogen and on 3d metals. The tests of the method as it's run here weren't blind: the calculation, and our rules for which values count, were refined after results on those cases had been seen, though nothing was fitted to them. In earlier blind tests against measurement, all three passed our mark on hydrogen and missed it on single donors, and r²SCAN passed it on 3d metals and missed it on single acceptors. A level in the gap is never negative, so the tally of signs says nothing here."], "members": [{"member": "As2Te3 (C2/m)", "note": "It is (+1/−1) in each method. It has no larger supercell."}, {"member": "As2Se3 (C2/m)", "note": "None was found in each method."}, {"member": "As2Se3 (P2_1/c)", "note": "It is (+1/−1) in each method.", "r²SCAN+rVV10": 1.55, "HSE06": 1.48, "DD-RSH-CAM": 1.54}]}, {"quantity": "the acceptor level, at which it turns negative, in eV above the valence-band top", "methods_and_checks": ["Each member is one guest atom in a supercell at one k-point, corrected for the cell's size, and usually by a larger cell in r²SCAN, which in narrow gaps has four. With VASP its structures were searched for in PBEsol and relaxed in r²SCAN, with rVV10 where that is named. The hybrids HSE06 and DD-RSH-CAM, in our DFT code, start mainly from those and from each other's, and r²SCAN's levels are set against HSE06's band edges, so the three aren't independent. Spin–orbit coupling is left out. Where an element has several sites, members may be on different ones. A value that isn't settled is left out, and the members' own records have further doubts. On 104 measured levels r²SCAN was 14% of the gap off on average, which passed our mark. It missed on 3d metals on a site and in Ge. On 105 measured levels HSE06 was 13% of the gap off on average, which passed our mark. It missed on 3d metals on a site, on interstitials and in Ge. On 98 measured levels DD-RSH-CAM was 16% of the gap off on average, which passed our mark. It missed on 3d metals on a site, on interstitials, in Ge, on single acceptors, on interstitial hydrogen and on 3d metals. The tests of the method as it's run here weren't blind: the calculation, and our rules for which values count, were refined after results on those cases had been seen, though nothing was fitted to them. In earlier blind tests against measurement, all three passed our mark on hydrogen and missed it on single donors, and r²SCAN passed it on 3d metals and missed it on single acceptors. A level in the gap is never negative, so the tally of signs says nothing here."], "members": [{"member": "As2Te3 (C2/m)", "note": "It is (+1/−1) in each method. It has no larger supercell.", "r²SCAN+rVV10": 0.09, "HSE06": 0.06, "DD-RSH-CAM": 0.01}, {"member": "As2Se3 (C2/m)", "note": "A hydrogen-like model gives it in each method.", "r²SCAN+rVV10": 0.0, "HSE06": 0.0, "DD-RSH-CAM": 0.0}, {"member": "As2Se3 (P2_1/c)", "note": "It is (+1/−1) in each method.", "r²SCAN+rVV10": 0.45, "HSE06": 0.55, "DD-RSH-CAM": 0.62}], "agreement": {"margin": 0.05, "all methods": {"on_each_member's_sign": {"agree": 1, "disagree": 0, "too_close_to_tell": 2}, "on_each_pair's_order": {"agree": 2, "disagree": 0, "too_close_to_tell": 1}}, "HSE06 against r²SCAN+rVV10": {"on_each_member's_sign": {"agree": 2, "disagree": 0, "too_close_to_tell": 1}, "on_each_pair's_order": {"agree": 3, "disagree": 0}, "mean_difference": 0.0233, "mean_absolute_difference_as_percent_of_the_mean_size": 24.1, "mean_absolute_difference_in_changes_between_members_as_percent_of_their_mean_size": 28.9}, "DD-RSH-CAM against r²SCAN+rVV10": {"on_each_member's_sign": {"agree": 1, "disagree": 0, "too_close_to_tell": 2}, "on_each_pair's_order": {"agree": 2, "disagree": 0, "too_close_to_tell": 1}, "mean_difference": 0.03, "mean_absolute_difference_as_percent_of_the_mean_size": 46.3, "mean_absolute_difference_in_changes_between_members_as_percent_of_their_mean_size": 55.6}}}, {"quantity": "formation energy from the elements at 0 K, with the Fermi level in mid-gap, in eV", "methods_and_checks": ["The guest comes from its element at 0 K, and any atom that it replaces returns to its own, so no compound limits their chemical potentials. The Fermi level is in the middle of HSE06's gap, and each method has its own lowest charge there. The elements have r²SCAN's structures and magnetic orders in each method, but for weak moments and moves worth under 0.05 eV, and any change that r²SCAN found in a larger supercell is added in each. Unless it's noted otherwise, the r²SCAN and rev-vdW-DF2 values are VASP's, shifted by our DFT code's difference from it on single points in r²SCAN. The HSE06 value comes from the same code and supercells as its levels, with no dispersion forces. The rev-vdW-DF2 value comes from single points in VASP on r²SCAN's structures and spins, at each charge within 0.5 eV of the lowest in r²SCAN. HSE06's and rev-vdW-DF2's formation energies haven't been checked against measurements."], "members": [{"member": "As2Te3 (C2/m)", "note": "It has no larger supercell."}, {"member": "As2Se3 (C2/m)", "r²SCAN+rVV10": -0.91, "HSE06": -0.77, "rev-vdW-DF2": -0.47}, {"member": "As2Se3 (P2_1/c)", "r²SCAN+rVV10": -0.44, "HSE06": -0.24, "rev-vdW-DF2": -0.22}]}]}